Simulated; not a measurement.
{"formula": "LiYBr4", "space_group": "P2/m", "property": "one free layer's structure and bands, and the energy to peel it off the crystal", "method": {"name": "r²SCAN+rVV10, with HSE06 for the gap that is marked so", "program": "dft", "known_error": "In our tests its exfoliation energies lay within the wide scatter of measurements for three crystals and 35% under the one measurement for a fourth, the gaps of 11 monolayers were on average a fifth narrower than tunnelling spectra give on a substrate (which itself narrows them), and the ionisation energies of three dichalcogenides were within 0.15 eV of the usual values on a substrate, so that with the narrow gaps their affinities came out 0.4 to 0.6 eV too large, while wide-gap BN's ionisation energy was 1.5 eV too small. Those tests were all without HSE06."}, "notes": ["X lies along the layer's a, and Y along its b.", "The layer's values leave out spin–orbit coupling.", "The shortest contact between the crystal's layers is Br–Br.", "The layer was relaxed with about 14 Å of vacuum between its images, keeping its symmetry, and wasn't tested for distortions or unstable vibrations. Its cell is converged to about 0.3% by its stress, with any steps made between relaxations in fixed cells.", "The space group and the ground state are the bulk crystal's, as are the sizes of the errors in the later notes, though their warnings about the method hold for the layer too.", "The remaining notes are on the crystal's structure and ground state.", "The gap of a halide in r²SCAN+rVV10 is typically 25 to 35% too narrow, by our tests."], "caution": "Some of these results are doubtful; see the notes after them.", "structure": {"free_layer": {"layer_group_in_its_standard_setting": "p2/m11", "cell": {"a": 4.051, "b": 6.86, "gamma": 90.0}, "columns": ["element", "x", "y", "height_Å"], "atoms": [["Li", 0.0, 0.0, 0.0], ["Y", 0.5, 0.5, 0.0], ["Br", 0.0, 0.3369, -1.617], ["Br", 0.5, 0.8366, -1.477], ["Br", 0.5, 0.1634, 1.477], ["Br", 0.0, 0.6631, 1.617]], "relaxed_in": "r²SCAN+rVV10"}, "bulk_crystal": {"cell": {"a": 6.85, "b": 4.059, "c": 6.648, "beta": 109.03}, "sites": [["Li", "1a", 0, 0, 0], ["Y", "1e", 0.5, 0.5, 0], ["Br", "2m", 0.255, 0, 0.7447], ["Br", "2n", 0.2371, 0.5, 0.2353]], "relaxed_in": "r²SCAN+rVV10", "starting_structure": "a calculated one from the Alexandria database"}}, "values": {"exfoliation_energy_meV_per_Å2": 11.1, "exfoliation_energy_meV_per_atom": 51, "exfoliation_energy_from_a_better_stacking_meV_per_Å2": 11.4, "layer_band_gap_eV": 3.7, "layer_gap_is_direct": null, "layer_least_direct_gap_eV": 3.72, "layer_least_direct_gap_at": "Y", "layer_band_gap_hse06_eV": 4.44, "layer_ionisation_energy_eV": 7.58, "layer_electron_affinity_eV": 3.88, "layer_magnetic_order": "none", "layer_thickness_between_outermost_nuclei_Å": 3.23, "layer_strain_when_freed_percent": {"least": -0.2, "greatest": 0.2}, "layer_spacing_in_the_crystal_Å": 6.28, "shortest_contact_between_layers_Å": 3.92}, "ground_state": {"method": "r²SCAN+rVV10", "program": "dft", "energy_above_hull_meV_per_atom": 15, "magnetic_order": "none"}, "notes_on_the_results": {"notes": ["By an estimate from runs of rigid layers, the crystal would gain 0.3 meV/Å² by sliding its layers to another stacking.", "The layer's gap comes out indirect, with its valence top at X and its conduction bottom at Γ, but by under 0.1 eV, too little for the method to settle.", "In HSE06, by the DFT code, at the same positions and without spin–orbit coupling, the layer's gap is 4.44 eV, direct or nearly so. The crystal's gap in HSE06 is 4.11 eV."]}, "run_times": {"this_property": ["r²SCAN+rVV10 single point, 9 runs (6 atoms): from 4 s to 12 s (both of those: 120 k-points) on 4 vCPUs, summing to 64 s.", "r²SCAN+rVV10 relaxation in a fixed cell, 4 runs (6 atoms, 24 k-points, cell with vacuum): from 8 s (4 steps) to 21 s (5 steps) on 4 vCPUs, summing to 47 s.", "r²SCAN+rVV10 single point with band energies, 2 runs (6 atoms, 24 k-points, cell with vacuum): 5 s (bands at 65 k-points) and 9 s (bands at 53 k-points) on 16 vCPUs.", "r²SCAN+rVV10 single point with band energies (6 atoms, 24 k-points, bands at 20 k-points, cell with vacuum): 8 s on 4 vCPUs (AMD EPYC).", "HSE06 single point with band energies, 2 runs (6 atoms): 7 s (45 k-points, bands at 2 k-points) and 10 s (15 k-points, bands at 6 k-points, cell with vacuum) on 16 vCPUs (Intel Xeon).", "Together these used 16 vCPU-minutes."]}}